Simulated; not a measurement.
{"formula": "AgCuZnGeTe4", "space_group": "I-4", "property": "orbital make-up of the electronic states", "method": {"name": "r²SCAN+rVV10, with Löwdin's projections of the states", "program": "our DFT code", "known_error": "In our tests on 61 crystals, our DFT code and VASP agreed within 0.05 eV on a centre and 1 point on a share nine times in ten, but another choice of orbitals often changes a share by 10 to 60% of itself, and typically moves a centre by 0.1 eV, or by 0.3 for an early metal's d and 0.7 for a metal's p."}, "notes": ["Our DFT code projects the states on free atoms' orbitals, made orthogonal by Löwdin's method, and our own script averages over energy, so counts and shares are approximate.", "A shell's centre is the mean energy of the middle 80% of its filled states, over all its element's atoms, and its marks are the means around their 10% and 90% points. Its count includes its share of the bonds, so a formally empty shell has one too.", "In our tests against measurement (in arXiv:1505.05245 and arXiv:2007.11150), r²SCAN put the d states of Zn and Cd 1.6 to 3.2 eV too high.", "Energies are from the Fermi level, and states are counted down to −12 eV, or −17 for Zn 3d, Ge 4s, Ge 4p, Te 5s and Te 5p. A shell may have gaps between its marks, so its centre is a mean and needn't be a level. Weight in a distant band can pull a mark far out, and the centre too.", "Densities of states are of both spins, and are converged to about 5%, except beside narrow peaks and in dips. Those at the Fermi level are averaged over about 0.1 eV, so beside a steep edge they take in its tail.", "The rest of the states lies in shells that aren't named, such as most elements' outer s, or in no orbital, as between the atoms. Most metals' empty p shells aren't projected on, so their neighbours' counts and shares take in part of that weight.", "These states are calculated without spin–orbit coupling, which would split Te 5p.", "The remaining notes are on the crystal's structure and ground state.", "r²SCAN+rVV10 puts Cu's and Ag's filled d levels too high, so such a compound's gap is typically 0.6 to 1.1 eV too narrow, and can close."], "values": {"filled_shells": {"Ag 4d": {"electrons_per_atom": 9.9, "centre_eV": -4.37, "lower_mark_eV": -5.1, "upper_mark_eV": -2.6}, "Cu 3d": {"electrons_per_atom": 9.8, "centre_eV": -2.51, "lower_mark_eV": -3.7, "upper_mark_eV": -1.2}, "Zn 3d": {"electrons_per_atom": 10.0, "centre_eV": -7.54, "lower_mark_eV": -7.6, "upper_mark_eV": -7.5}, "Ge 4s": {"electrons_per_atom": 1.5, "centre_eV": -9.77, "lower_mark_eV": -13.0, "upper_mark_eV": -5.9}, "Ge 4p": {"electrons_per_atom": 2.4, "centre_eV": null, "lower_mark_eV": null, "upper_mark_eV": -2.2}, "Te 5s": {"electrons_per_atom": 1.8, "centre_eV": -11.76, "lower_mark_eV": -12.9, "upper_mark_eV": -7.3}, "Te 5p": {"electrons_per_atom": 4.6, "centre_eV": -3.22, "lower_mark_eV": -5.8, "upper_mark_eV": -0.9}}, "states_at_the_fermi_level_per_eV_per_atom": 0.039, "mean_states_per_eV_per_atom_in_ranges_from_the_fermi_level": {"−1.5 to 0 eV": 0.47, "−0.3 to 0 eV": 0.11, "0 to 0.3 eV": 0.034, "0 to 1.5 eV": 0.17}, "shares_at_the_fermi_level_percent": {"Te 5p": 68, "Cu 3d": 13, "Ge 4s": 6, "Ag 4d": 5, "Te 5s": 2, "Ge 4p": 1, "the rest": 5}, "states_at_the_fermi_level_per_eV_per_atom_of_its_element": {"Ag 4d": 0.016, "Cu 3d": 0.041, "Zn 3d": 0.001, "Ge 4s": 0.018, "Ge 4p": 0.002, "Te 5s": 0.001, "Te 5p": 0.054}}, "structure": {"cell": {"a": 6.098, "c": 12.204}, "sites": [["Ag", "2a", 0, 0, 0], ["Cu", "2b", 0, 0, 0.5], ["Zn", "2c", 0, 0.5, 0.25], ["Ge", "2d", 0, 0.5, 0.75], ["Te", "8g", 0.2345, 0.2393, 0.6236]], "relaxed_in": "r²SCAN+rVV10", "starting_structure": "a calculated one from the Open Quantum Materials Database"}, "ground_state": {"method": "r²SCAN+rVV10", "program": "our DFT code", "energy_above_hull_meV_per_atom": 25, "magnetic_order": "none"}, "notes_on_the_results": {"notes": ["Part of Ge 4p lies far down, among the s bands, which pull its lower mark down to −11.8 eV, and can pull its centre too, which comes out at −5.08 eV, so neither is given as a value.", "Within 1.5 eV of the Fermi level the density of states, per eV and atom and averaged over about 0.1 eV, is highest (0.71) at the lower end of that range. Unaveraged, it is under 0.002, as in a gap or a very light band, from about +1.24 to +1.44 eV."]}, "run_times": {"this_property": ["Our DFT code, r²SCAN+rVV10 single point with density of states (8 atoms, 7×7×7 k-mesh, 12×12×12 k-mesh for the density of states): 48 s on 16 vCPUs (AMD EPYC)."]}}